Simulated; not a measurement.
{"formula": "RbTl2Rh3F12", "space_group": "R-3m", "property": "relaxed structure and formation energy", "method": {"name": "r²SCAN", "program": "our DFT code", "known_error": "On oxides and halides in our tests, it missed measured formation enthalpies by 0.07 eV per atom and volumes by 1% on average. Its competing phases and elements may have used any of our builds. Put on one zero, their energies agreed within 0.13 meV per atom in nine of ten, but about one magnetic run in fifty ended in another state."}, "notes": ["A learned potential took the relaxation's first steps, and DFT finished it. No distortion of lower symmetry was looked for, except any that an order of spins or orbitals brings, so the crystal may be unstable against one.", "The values with spin–orbit coupling rest on a further run, with no atom moved. All the others leave it out. In our tests on six compounds, our DFT code and VASP differed by 0.01 eV per atom on average in the coupling's effect on the formation energy.", "The hull is built from a list of measured and predicted phases of these elements, in the same method. Most of those were relaxed by a learned potential and then loosely by DFT, which in a few left the potential's cell as it was.", "In our tests the cohesive energies of 22 transition metals missed by 0.4 eV per atom on average, and a compound carries its elements' errors in proportion.", "Without spin–orbit coupling, which lowers free atoms of Tl, Pb, Bi and Po, the cohesive energy is too high.", "A label such as F1 counts that element's sites, in the structure's order.", "The formation energy is relative to bcc Rb, hcp Tl, fcc Rh and F₂ molecules.", "Our list of phases has no other structure of this formula, so none was compared.", "In our tests on compounds of Rh, Ir, Pd, Pt or Au with oxygen or a halogen, the gap in r²SCAN was typically 30 to 50% narrower than HSE06's, which may itself be too wide."], "structure": {"cell": {"a": 7.377, "c": 18.609}, "sites": [["Rb", "3a", 0, 0, 0], ["Tl", "6c", 0, 0, 0.3687], ["Rh", "9d", 0.5, 0, 0.5], ["F", "18h", 0.1323, 0.8677, 0.1434], ["F", "18h", 0.1356, 0.8644, 0.7299]], "relaxed_in": "r²SCAN", "before_relaxation": {"source": "a calculated one from the Alexandria database", "space_group": "R-3m", "cell": {"a": 7.509, "c": 19.199}, "sites": [["Rb", "3a", 0, 0, 0], ["Tl", "6c", 0, 0, 0.3635], ["Rh", "9d", 0.5, 0, 0.5], ["F", "18h", 0.1325, 0.8675, 0.1446], ["F", "18h", 0.1384, 0.8616, 0.7309]]}}, "values": {"formation_energy_eV_per_atom": -2.016, "energy_above_hull_meV_per_atom": 6, "cohesive_energy_eV_per_atom": 3.78, "band_gap_eV": 1.44, "gap_is_direct": true, "least_direct_gap_eV": 1.44, "density_g_per_cm3": 5.86, "volume_Å3_per_atom": 16.24, "magnetic_order": "none", "formation_energy_with_spin_orbit_eV_per_atom": -1.998, "band_gap_with_spin_orbit_eV": 1.36, "least_direct_gap_with_spin_orbit_eV": 1.36, "dimensions_of_bonding": 3, "is_polar": false, "nearest_neighbours_Å": {"Rh–F": 1.97, "Tl–F": 2.52, "Rb–F": 2.79}, "neighbours": {"Rb": "12 F (6 at 2.79 and 6 at 3.16 Å)", "Tl": "3 F at 2.52 Å [distorted TlF₃ trigonal pyramid]", "Rh": "6 F (2 at 1.97 and 4 at 1.99 Å) [RhF₆ octahedron, angles 85 to 95°]", "F1": "2 Rh at 1.99 Å (135° apart) and 1 Rb at 3.16 Å", "F2": "1 Rh at 1.97 Å, 1 Tl at 2.52 Å and 1 Rb at 2.79 Å"}, "shortest_distances_of_other_pairs_Å": {"Rh–Rh": 3.69, "Rb–Rh": 3.76}, "lowest_mixture_of_other_formulas": [{"formula": "TlRhF4", "space_group": "C2/c", "share_of_atoms": 0.667, "formation_energy_eV_per_atom": -1.897, "structure_is_from": "OQMD"}, {"formula": "Rb2RhF5", "space_group": "P2_12_12_1", "share_of_atoms": 0.222, "formation_energy_eV_per_atom": -2.502, "structure_is_by_analogy": true}, {"formula": "RhF3", "space_group": "R-3c", "share_of_atoms": 0.111, "formation_energy_eV_per_atom": -1.811, "structure_is_from": "the Materials Project"}], "energy_above_that_mixture_meV_per_atom": 6}, "notes_on_the_results": {"notes": ["Through its 3 F, Tl shares corners with 3 Rh. Through its 6 F, Rh shares corners with 2 Tl and 4 Rh (Rh–F–Rh 135°). That count leaves out Rb.", "No moments survive from a start with parallel spins.", "The band gap is direct, at Γ."]}, "run_times": {"relaxation_and_ground_state": ["The learned potential PET-MAD, first guess at the structure, which DFT may not use (18 atoms): 7 s on 4 vCPUs (AMD EPYC).", "Our DFT code, r²SCAN single point, 2 runs (18 atoms, 3×3×3 k-mesh): 5 s and 10 s (spin-polarised) on 4 vCPUs (Intel Xeon).", "Our DFT code, r²SCAN relaxation (18 atoms, 3×3×3 k-mesh, 7 steps): 12 s on 4 vCPUs (Intel Xeon).", "Our DFT code, r²SCAN relaxation (18 atoms, 5×5×5 k-mesh, 2 steps): 5 s on 16 vCPUs (AMD EPYC).", "Our DFT code, r²SCAN single point with band energies, 2 runs (18 atoms, 3×3×3 k-mesh): 7 s (bands at 3 k-points) and 19 s (bands at 32 k-points) on 4 vCPUs (Intel Xeon).", "Our DFT code, r²SCAN+SOC single point with band energies (18 atoms, 3×3×3 k-mesh, bands at 9 k-points): 5 s on 16 vCPUs (AMD EPYC).", "Together these used 6.7 vCPU-minutes."]}}